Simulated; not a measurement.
{"formula": "La6Ag5", "space_group": "Immm", "property": "plasma frequency and Fermi velocity", "method": {"name": "r²SCAN", "program": "The DFT code and BoltzTraP2 26.3.1", "known_error": "In our tests on 28 metals, its plasma frequencies missed the measured ones by 13% in the median and were mostly too high, most of all in the magnets Fe and FeSn, at 1.7 and 2.6 times the measured."}, "notes": ["BoltzTraP2 interpolated the bands from 5617 irreducible k-points. The sums over the Fermi surface are at 300 K, without spin–orbit coupling. The plasma frequency is Drude's, unscreened. All electrons are taken to have one mean free path λ, which isn't calculated. Correlations that make electrons heavier are left out."], "structure": {"cell": {"a": 5.3, "b": 7.667, "c": 15.917}, "sites": [["La", "4g", 0, 0.2549, 0], ["La", "8l", 0, 0.2467, 0.3386], ["Ag", "2b", 0, 0.5, 0.5], ["Ag", "4i", 0, 0, 0.1709], ["Ag", "4j", 0.5, 0, 0.3262]], "relaxed_in": "r²SCAN", "starting_structure": "a calculated one from the Alexandria database"}, "values": {"plasma_frequency_eV": 2.86, "rms_fermi_velocity_1e5_m_per_s": 2.86, "resistivity_times_mean_free_path_1e-16_ohm_m2": 19.1, "lowest_plasma_frequency_eV": 2.49, "highest_plasma_frequency_eV": 3.12, "resistivity_times_mean_free_path_along_best_axis_1e-16_ohm_m2": 16.2, "resistivity_times_mean_free_path_along_worst_axis_1e-16_ohm_m2": 23.8}, "ground_state": {"method": "r²SCAN", "program": "dft", "energy_above_hull_meV_per_atom": 66, "magnetic_order": "none"}, "notes_on_the_results": {"notes": ["The plasma frequency is 3.12 eV along a, 2.95 along b and 2.49 along c, with a root mean square of 2.86. On their own k-mesh, these sums have 1.13 states per eV and atom at the Fermi level.", "The resistivity times λ is 16.2 × 10⁻¹⁶ Ω m² along a, 18.7 along b and 23.8 along c, with a harmonic mean of 19.1."]}, "run_times": {"this_property": ["r²SCAN single point with band energies, 18 runs (11 atoms, 135 k-points): from 16 s (bands at 290 k-points) to 1.7 min (bands at 936 k-points) on 16 vCPUs, summing to 13 min.", "BoltzTraP2, band interpolation and Boltzmann transport, 5 runs (11 atoms, 10 bands): from 3 s (50 irreducible k-points) to 21 s (2,002 irreducible k-points) on 4 vCPUs (Intel Xeon), summing to 35 s.", "BoltzTraP2, band interpolation and Boltzmann transport (11 atoms, 10 bands, 5,617 irreducible k-points): 93 s on 32 vCPUs (Intel Xeon).", "Together these used 4.3 vCPU-hours."]}}